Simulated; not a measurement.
{"formula": "CaSiO3", "space_group": "P2_1/c", "property": "self-trapping of a carrier as a small polaron", "of": {"carrier": "electron"}, "method": {"name": "r²SCAN supercell at one k-point, searched from several distortions in PBEsol, with the carrier's self-interaction avoided by taking its energy from an orbital of the distorted, neutral cell and its forces from a run with a twentieth of it", "program": "VASP 6.6.1, with our DFT code for the permittivities", "known_error": "In 34 cases in oxides and halides, of which only three were free holes, it agreed with measurement on whether a carrier traps itself."}, "notes": ["A starting distortion around a single atom was calculated for Ca, and for no other element.", "Only a few of the crystal's bonds and sites were distorted, so a trap elsewhere isn't ruled out.", "The remaining notes are on the crystal's structure and ground state.", "The gap in r²SCAN is typically 20 to 30% too narrow, by our tests."], "values": {"trapping_energy_eV": 0.0}, "structure": {"cell": {"a": 7.075, "b": 7.32, "c": 15.417, "beta": 95.51}, "sites": [["Ca", "4e", 0.0289, 0.1246, 0.2527], ["Ca", "4e", 0.2601, 0.6266, 0.5998], ["Ca", "4e", 0.2632, 0.1218, 0.602], ["Si", "4e", 0.2306, 0.1584, 0.9075], ["Si", "4e", 0.2306, 0.5924, 0.9076], ["Si", "4e", 0.4434, 0.6238, 0.3015], ["O", "4e", 0.0346, 0.6392, 0.8494], ["O", "4e", 0.0358, 0.1124, 0.8479], ["O", "4e", 0.2337, 0.1223, 0.0092], ["O", "4e", 0.2369, 0.6278, 0.0099], ["O", "4e", 0.2725, 0.1242, 0.39], ["O", "4e", 0.2997, 0.6238, 0.2144], ["O", "4e", 0.3299, 0.1253, 0.201], ["O", "4e", 0.4063, 0.6967, 0.8644], ["O", "4e", 0.4076, 0.0556, 0.8642]], "relaxed_in": "r²SCAN", "starting_structure": "a measured one from the Crystallography Open Database"}, "ground_state": {"method": "r²SCAN", "program": "our DFT code", "energy_above_hull_meV_per_atom": 0, "magnetic_order": "none"}, "notes_on_the_results": {"notes": ["The supercell has 120 atoms, and its images lie 10.2 Å apart. In that cell, at one mean-value k-point, away from Γ, VASP relaxed four starting distortions with PBEsol, in which none bound the electron, and then the likeliest of them with r²SCAN. In r²SCAN, at that k-point, the undistorted cell's lowest empty orbital is 67% on O, 25% on Ca and 7% on Si, counting only what lies within spheres about the atoms, which would miss much of it if it is s-like.", "No self-trapped electron was found. From the likeliest starting structure it spread too far to count as localised in both functionals, even when the forces that it exerts on the atoms were artificially increased. So the trapping energy is given as 0. A large polaron, wider than the cell, isn't ruled out."]}, "run_times": {"this_property": ["Our DFT code, r²SCAN single point (60 atoms, 18 k-points): 12 s on 16 vCPUs (AMD EPYC).", "Our DFT code, r²SCAN DFPT Γ-point phonons, permittivity and Born charges with their ground state (60 atoms, 18 k-points, further k-points of its own for the field's response): 5.3 min on 16 vCPUs (AMD EPYC).", "pydefect, finite-size charge corrections: 3 s on 4 vCPUs (Intel Xeon)."]}}